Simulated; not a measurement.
{"formula": "Y6Au5Ga", "space_group": "Immm", "property": "electric field gradients and quadrupole couplings", "method": {"name": "r²SCAN", "program": "dft", "known_error": "In our tests on 74 crystals, 83 quadrupole couplings of various elements lay typically 10% from the measured ones, and within 25% four times in five, though small ones can be far off."}, "notes": ["Spin–orbit coupling is left out, which can move the gradients at and beside Au. In our tests it moved some heavy elements' by next to nothing, and Bi's in Bi₂Se₃ by over half."], "caution": "Some of these results are doubtful; see the notes after them.", "structure": {"cell": {"a": 5.062, "b": 7.207, "c": 15.183}, "sites": [["Y", "4g", 0, 0.2474, 0], ["Y", "8l", 0, 0.2509, 0.3326], ["Au", "2b", 0, 0.5, 0.5], ["Au", "4i", 0, 0, 0.1667], ["Au", "4j", 0.5, 0, 0.3391], ["Ga", "2c", 0.5, 0.5, 0]], "relaxed_in": "r²SCAN", "starting_structure": "a calculated one from the Alexandria database"}, "values": {"sites": null}, "ground_state": {"method": "r²SCAN", "program": "dft", "energy_above_hull_meV_per_atom": 54, "magnetic_order": "none"}, "notes_on_the_results": {"notes": ["The gradients are for atoms at rest. Vzz is the tensor's principal value of largest size, in 10²¹ V/m², and η its asymmetry. C_Q is the size of eQVzz/h, for ¹⁹⁷Au, which has spin 3/2 and Q = +547 mb (Stone, IAEA, INDC(NDS)-0833, 2021). A site's number counts its element's sites in the structure's order. None is given as a value, since a gradient at Au didn't settle.", "The gradient at Au1 didn't settle, since its Vzz of about −1.80 changes by 1.04 on a coarser mesh of k-points.", "At Au2, Vzz = +1.99 along c and η = 0.33, so ¹⁹⁷Au has C_Q = 26.3 MHz and its NQR line at 13.4 MHz. A coarser mesh of k-points changes it by 18%.", "The gradient at Au3 didn't settle, since its Vzz of about −1.57 changes by 0.40 on a coarser mesh of k-points.", "By Löwdin's projections, Au2's d orbitals hold 9.59 electrons, and dxy + dx²−y² − (dxz + dyz)/2 − dz² is 0.00, with z along the axis of Vzz. These counts move charge from anions to cations, so they compare only between sites with like neighbours, and to about 0.03 electron. A positive imbalance makes Vzz more positive, but uneven p orbitals, which aren't counted, often outweigh it.", "Vzz at other sites: Y1 +1.00, Y2 +0.95, Ga +1.48 (with η = 0.95, so of unsure sign).", "At another element's site that isn't called unsure, a coarser mesh of k-points may change the gradient by up to a quarter, or by 0.04 × 10²¹ V/m² where it is small."]}, "run_times": {"this_property": ["r²SCAN single point with electric field gradients, 2 runs (12 atoms, 800 eV cutoff): 29 s (320 k-points) and 31 s (648 k-points) on 16 vCPUs (AMD EPYC).", "r²SCAN single point (12 atoms, 320 k-points): 10 s on 16 vCPUs (AMD EPYC).", "Together these used 19 vCPU-minutes."]}}